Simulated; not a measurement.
{"formula": "SrCr(PO4)2", "space_group": "C2/m", "property": "lattice thermal conductivity", "of": {"temperature_K": 300}, "method": {"name": "harmonic phonons by finite displacements in r²SCAN+U", "program": "Our DFT code for the forces and phonopy 4.13 for the interpolation, with our own scripts for the force constants and sums", "known_error": "In our tests of r²SCAN, 11 of 136 crystals with a measured structure had an imaginary mode, and in 7 crystals whose lowest mode was at 20i to 73i cm⁻¹, VASP's lay within 9 cm⁻¹ of it."}, "notes": ["Wavevectors q are in the reciprocal axes of the conventional cell.", "The remaining notes are on the crystal's structure and ground state.", "r²SCAN+U can choose the wrong magnetic order, or give one to a crystal that really has none."], "caution": "Some of these results are doubtful; see the notes after them.", "structure": {"cell": {"a": 7.847, "b": 5.166, "c": 7.358, "beta": 94.75}, "sites": [["Sr", "2a", 0, 0, 0], ["Cr", "2c", 0, 0, 0.5], ["P", "4i", 0.3713, 0, 0.7123], ["O", "4i", 0.2327, 0, 0.5494], ["O", "4i", 0.3074, 0, 0.9], ["O", "8j", 0.0192, 0.2544, 0.3086]], "relaxed_in": "r²SCAN+U (U = 1 eV on Cr)", "starting_structure": "a calculated one from the Open Quantum Materials Database"}, "values": {"conductivity_W_per_m_K": null}, "ground_state": {"method": "r²SCAN+U", "program": "our DFT code", "energy_above_hull_meV_per_atom": 11, "magnetic_order": "ferromagnetic", "kind_of_order_is_decided_in_this_method": false}, "notes_on_the_results": {"notes": ["No conductivity was calculated, since the Boltzmann equation needs every phonon to be real.", "With so small a gap the electrons are smeared by 0.15 eV, as a metal's are, which can put some of them across it.", "There are imaginary modes at 2 of the 6 wavevectors that were calculated. The lowest calculated mode is 51i cm⁻¹ at q = (1, 0, 1/2). It has 64% of its kinetic energy on Sr and 35% on O, and moves the atoms mostly along b. Sr moves furthest. So the crystal would distort at 0 K, unless zero-point motion prevents it. Heat can make such a structure stable, which harmonic phonons can't show.", "The remaining notes are on the crystal's structure and ground state.", "The magnetic order is undecided, since the lowest states are too close to rank with confidence.", "The gap depends on the order: in r²SCAN+U and on the same k-points, another state, with opposed spins and no net moment, has a gap that is 0.37 eV wider.", "In our tests on oxides of tetravalent or pentavalent Cr, so narrow a gap in r²SCAN with a U was typically a quarter of HSE06's. So it may be several times too narrow, though the only one that we could set against measurement was too wide."]}, "run_times": {"this_property": ["Our DFT code, r²SCAN+U single point, 145 runs (spin-polarised): from 22 s (12 atoms, 480 k-points) to 9.8 min (24 atoms, 512 k-points) on 16 vCPUs, summing to 4.3 h.", "phonopy, phonon spectrum and thermal properties from given force constants (12 atoms): 2 s on 4 vCPUs (AMD EPYC).", "phonopy, phonon density of states from given force constants (12 atoms): 1 s on 4 vCPUs (AMD EPYC).", "Together these used 68 vCPU-hours."]}}